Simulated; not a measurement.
{"formula": "C14H6N2O4", "space_group": "P-1", "property": "spin–orbit splittings at the band edges", "method": {"name": "r²SCAN with spin–orbit coupling", "program": "dft", "known_error": "In our tests on 11 semiconductors with no atom heavier than tellurium, r²SCAN's split-off energies were typically 5% under the measured ones (in Carrier and Wei, arXiv:cond-mat/0403409), while its gaps are usually too narrow, and its spin splittings have had only one test against measurement (Sakano et al., arXiv:1205.3005)."}, "notes": ["The bands, and so the gap, were made self-consistent with spin–orbit coupling, with no atom moved.", "The crystal has an inversion, which with time reversal keeps every level twofold, so no band's spins are split.", "Coordinates of k are in the reciprocal axes of the conventional cell."], "caution": "The crystal's structure or ground state is in some doubt; see the notes after the results.", "values": {"r²SCAN_gap_without_the_coupling_eV": 1.86, "r²SCAN_gap_with_the_coupling_eV": 1.86, "valence_top_at": "zone-boundary point k = (0.5, 0, 0)", "conduction_bottom_at": "zone-boundary point k = (0, 0.5, 0)", "valence_spin_splitting_meV": 0, "valence_spin_splitting_coefficient_α_eV_Å": 0, "conduction_spin_splitting_meV": 0, "conduction_spin_splitting_coefficient_α_eV_Å": 0}, "structure": {"cell": {"a": 7.582, "b": 8.061, "c": 8.797, "alpha": 88.81, "beta": 70.11, "gamma": 80.43}, "sites": [["C", "2i", 0.0069, 0.2816, 0.1157], ["C", "2i", 0.0182, 0.7846, 0.4172], ["C", "2i", 0.0593, 0.9206, 0.4905], ["C", "2i", 0.0786, 0.9442, 0.0082], ["C", "2i", 0.1126, 0.7749, 0.9525], ["C", "2i", 0.1375, 0.1943, 0.6336], ["C", "2i", 0.1461, 0.621, 0.3916], ["C", "2i", 0.1605, 0.1707, 0.1343], ["C", "2i", 0.1958, 0.0042, 0.0817], ["C", "2i", 0.2158, 0.902, 0.5456], ["C", "2i", 0.2547, 0.037, 0.6156], ["C", "2i", 0.2781, 0.6594, 0.9658], ["C", "2i", 0.3372, 0.7358, 0.5284], ["C", "2i", 0.3541, 0.8859, 0.1055], ["H", "2i", 0.0199, 0.5884, 0.8427], ["H", "2i", 0.167, 0.3001, 0.6895], ["H", "2i", 0.2504, 0.215, 0.192], ["H", "2i", 0.3747, 0.0198, 0.658], ["H", "2i", 0.3816, 0.4941, 0.4353], ["H", "2i", 0.4963, 0.6408, 0.0574], ["O", "2i", 0.1287, 0.4999, 0.32], ["O", "2i", 0.3206, 0.5124, 0.9141], ["O", "2i", 0.4541, 0.9236, 0.1784], ["O", "2i", 0.4709, 0.7083, 0.5794], ["N", "2i", 0.2939, 0.6099, 0.4514], ["N", "2i", 0.3848, 0.724, 0.0417]], "relaxed_in": "r²SCAN+rVV10", "starting_structure": "a measured one from the Crystallography Open Database"}, "ground_state": {"method": "r²SCAN+rVV10", "program": "dft", "energy_above_hull_meV_per_atom": 167, "magnetic_order": "none"}, "notes_on_the_results": {"notes": ["Without the coupling, neither edge is a threefold level that lies clear of the other bands, so no split-off energy is given.", "The remaining notes are on the crystal's structure and ground state.", "In our tests on crystals of molecules, so narrow a gap in r²SCAN+rVV10 was typically 25 to 40% narrower than HSE06's, which may itself be too narrow."]}, "run_times": {"this_property": ["r²SCAN single point, 2 runs (52 atoms): 13 s (3×3×3 k-mesh) and 18 s (96 k-points) on 16 vCPUs.", "r²SCAN single point with band energies, 2 runs (52 atoms, 3×3×3 k-mesh): 15 s (bands at 107 k-points) and 25 s (bands at 59 k-points) on 16 vCPUs.", "r²SCAN+SOC single point with band energies (52 atoms, 3×3×3 k-mesh, with a search for the band edges over many further k-points): 21 s on 16 vCPUs (AMD EPYC).", "Together these used 25 vCPU-minutes."]}}